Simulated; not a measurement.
{"about": "The threshold displacement energy is the least kinetic energy that one atom of a crystal has to be given for a defect to be left behind. It decides which ions and electrons damage the crystal in plasma etching, ion implantation and electron microscopy, and it depends strongly on the direction of the kick.", "case": "O, bonded to 2 Si, in SiO2 (α-quartz structure), kicked in one direction (about 3° off [1 0 −1 0], 28° from pointing at a bonded neighbour)", "series": ["Displacing O, bonded to 2 Si, in SiO2 (α-quartz structure), as the kick's direction (indexed in hexagonal axes) changes", "Displacing an atom X, bonded to 2 A, in crystals AX2 of the α-quartz structure, with the kick's direction fixed (about 3° off [1 0 −1 0], 28° from pointing at a bonded neighbour), as the crystal changes"], "method": "Born–Oppenheimer molecular dynamics in r²SCAN, in VASP (plane waves to 400 eV, the PAW files Si_GW, O_GW_new, the Γ point alone, no spin, and Gaussian smearing of 0.1 eV), in a cell of 180 atoms at the lattice constants of r²SCAN. One atom of the relaxed crystal is given the kick, and our own velocity Verlet integrator moves the atoms on VASP's forces. Friction on the half of the atoms that lie farthest from the kick stands in for the rest of the crystal. A trajectory ends once every atom is back on a site of its own element, though not necessarily its first one, or once the damage has stopped changing. What is left is then relaxed, and counts as damage if an atom is still out of place and the cell lies over 0.5 eV above the perfect one. The kick is raised in strides of 20%, or more while no atom gets far, and the first stride that leaves damage is halved. Where an atom first went over 1.8 bonds and came back, at under two thirds of the threshold, the kicks 9.5% on either side are tried too.", "limits": "The nuclei are classical and start at rest, with no thermal or zero-point motion, which would blur the threshold. The electrons stay in their lowest state without spin, so excited states and doping play no part. The cell as a whole is neutral, though a vacancy and an interstitial in it can take opposite charges. Damage counts as lasting if it's still there at the end, however small the barrier to its healing, so much of it may not survive at room temperature. A stronger kick doesn't always leave more damage, and a narrow window of damage can be missed between the kicks that were tried, or below them.", "tests_of_the_method": "The cell's size, the friction and the rules for ending a trajectory were tested without DFT, on 180 thresholds in eight classical models of Si, diamond, SiC, GaN, CdTe, quartz and MgO, against longer runs in cells of about 4,000 atoms with no friction, and with the damage relaxed in both. Of the thresholds for any damage, 60% were the same and 86% within 20%, but 8% differed by over a factor of 1.5, and those for a vacancy and an interstitial did about as well. In the same models a search in steps of 9.5% found a lower window of damage in a tenth of the cases, a median 30% lower. The PAW files' errors at short range are from two free atoms' energy in r²SCAN, in VASP at 400 eV, less that with all electrons, in PySCF. Of 24 relaxed vacancy–interstitial pairs that were drawn at random (in Al2O3, AlN, GaAs, Ge, MgO, Si3N4, SiC, SiGe, SiO2), and run for 0.5 ps at about 250 K, 24 lasted. ", "lab_check": "In oxides this method missed its check against measurements. It sets r²SCAN's least threshold for a vacancy and an interstitial, over 10 to 16 directions, against one study's least threshold for each atom, as measured by irradiation with electrons: Al in Al2O3, 16.4 against 18 eV (−9%, Radiation Effects 74, 181 (1983)); O in Al2O3, 21.6 against 76 eV (−72%, Radiation Effects 74, 181 (1983)); O in MgO, 19.7 against 49 eV (−60%, J. Chem. Phys. 90, 807 (1989)). Other measurements for O in Al2O3 run from 40 to 90 eV. The median error is 60%, against a pass mark of 25%. Of the 3 pairs whose measured values differ by a factor of 1.5 or more, 3 are in the right order, against a mark of 80%, and the error in their log ratios is 81% of those ratios' size, against a mark of 50%. That is 3 of the 6 atoms that were planned, and the rest were left out for their cost and their little use in chips. Our damage may be among any element and has to last only a picosecond or less, whereas a measurement is put down to one element, and sees only defects that last far longer. The cause of the miss isn't known. These lowest pairs were each run for 0.5 ps at about 280 K and at 890 K. That of O in Al2O3 healed in one of its two runs, but the next lowest, at 23.7 eV, lasted, as did the other two.", "crystal_in_r²SCAN": {"name": "SiO2 (α-quartz structure)", "axes_in_which_directions_are_indexed_Å": {"a": [4.908, 0.0, 0.0], "b": [-2.454, 4.25, 0.0], "c": [0.0, 0.0, 5.402]}, "volume_per_atom_Å³": 12.52, "masses_Da": {"Si": 28.08, "O": 16.0}, "shortest_distance_between_the_supercell's_images_Å": 14.1, "the_struck_atom's_bonds_Å": {"Si": [1.62, 1.62]}, "the_struck_atom's_Bader_charge": -1.61, "mean_Bader_charges": {"Si": 3.23, "O": -1.62}}, "direction": {"name": "about 3° off [1 0 −1 0], 28° from pointing at a bonded neighbour", "unit_vector": [0.858, 0.511, 0.051], "atoms_near_its_line": [{"element": "Si", "ahead_Å": 1.43, "aside_Å": 0.75}, {"element": "O", "ahead_Å": 2.48, "aside_Å": 0.88}]}, "threshold_displacement_energy_in_r²SCAN": {"for_any_lasting_damage": {"eV": 34.2, "between_eV": [32.6, 35.7]}, "for_a_vacancy_and_an_interstitial": {"eV": 37.4, "between_eV": [35.7, 39.1]}, "about": "Each is the middle of the two kicks that it lies between. The second needs an empty site: one that is left over when as many sites as possible are each given an atom of their own, within 0.8 of their shortest bond, or 0.65 for an atom of another element that has a nearer site. In this open network, an atom with up to four neighbours also fills its first site while it keeps half of them, and has no bond to its own element. And a left-over site with up to four neighbours counts as empty only if the changes in all the atoms' coordination numbers, taken without sign and with 2 more for each bond between anions, add up to more than its own number of neighbours. Otherwise the network is taken to have only switched bonds. The second is usually sought up to three times the first, or 153 eV. The first also counts switched bonds and swapped atoms, if they cost over 0.5 eV. Either counts damage among any of the crystal's elements, and not only the struck one."}, "kicks_tried_in_r²SCAN": [{"kick_eV": 11.9, "outcome": "no damage: the crystal healed", "farthest_move_of_the_struck_atom_Å": 1.34, "most_kinetic_energy_of_another_atom_eV": 3.8, "fs": 108, "steps": 41, "drift_in_energy_as_percent_of_the_kick": 0.9}, {"kick_eV": 14.3, "outcome": "no damage: the crystal healed", "farthest_move_of_the_struck_atom_Å": 1.49, "most_kinetic_energy_of_another_atom_eV": 4.6, "fs": 131, "steps": 52, "drift_in_energy_as_percent_of_the_kick": 1.3}, {"kick_eV": 17.2, "outcome": "no damage: the crystal healed", "farthest_move_of_the_struck_atom_Å": 1.93, "most_kinetic_energy_of_another_atom_eV": 5.4, "fs": 201, "steps": 78, "drift_in_energy_as_percent_of_the_kick": 1.6}, {"kick_eV": 20.6, "outcome": "no damage: the crystal healed as it was relaxed", "farthest_move_of_the_struck_atom_Å": 2.45, "most_kinetic_energy_of_another_atom_eV": 6.5, "fs": 221, "steps": 85, "drift_in_energy_as_percent_of_the_kick": 1.5}, {"kick_eV": 24.8, "outcome": "no damage: the crystal healed as it was relaxed", "farthest_move_of_the_struck_atom_Å": 2.61, "most_kinetic_energy_of_another_atom_eV": 7.7, "fs": 239, "steps": 99, "drift_in_energy_as_percent_of_the_kick": 1.7}, {"kick_eV": 29.7, "outcome": "no damage: the crystal healed", "farthest_move_of_the_struck_atom_Å": 2.54, "most_kinetic_energy_of_another_atom_eV": 9.0, "fs": 271, "steps": 125, "drift_in_energy_as_percent_of_the_kick": 1.1}, {"kick_eV": 32.6, "outcome": "no damage: the crystal healed", "farthest_move_of_the_struck_atom_Å": 2.85, "most_kinetic_energy_of_another_atom_eV": 9.7, "fs": 374, "steps": 160, "drift_in_energy_as_percent_of_the_kick": 1.3}, {"kick_eV": 35.7, "outcome": "damage with no empty site (atoms between sites or sharing one: 1 O and 1 Si; atoms that are shifted, but keep their neighbours: 2 O and 1 Si)", "farthest_move_of_the_struck_atom_Å": 3.4, "most_kinetic_energy_of_another_atom_eV": 10.5, "stored_energy_eV": 5.16, "fs": 401, "steps": 167, "drift_in_energy_as_percent_of_the_kick": 1.0}, {"kick_eV": 39.1, "outcome": "damage (empty sites: 1 O; atoms between sites or sharing one: 2 O and 2 Si)", "farthest_move_of_the_struck_atom_Å": 4.55, "most_kinetic_energy_of_another_atom_eV": 11.2, "stored_energy_eV": 8.88, "fs": 386, "steps": 156, "drift_in_energy_as_percent_of_the_kick": 0.0}, {"kick_eV": 42.8, "outcome": "damage (empty sites: 1 O; atoms between sites or sharing one: 1 O and 2 Si; atoms that are shifted, but keep their neighbours: 1 O)", "farthest_move_of_the_struck_atom_Å": 5.18, "most_kinetic_energy_of_another_atom_eV": 12.1, "stored_energy_eV": 9.05, "fs": 361, "steps": 151, "drift_in_energy_as_percent_of_the_kick": 0.1}], "course_of_the_weakest_damaging_kick_in_r²SCAN": {"kick_eV": 35.7, "columns": ["fs", "the struck atom's distance from its site, Å", "its kinetic energy, eV", "the cell's potential energy, eV"], "rows": [[2.71, 0.54, 26.4, 8.87], [3.83, 0.72, 18.8, 14.59], [5.74, 0.95, 16.17, 10.45], [8.84, 1.28, 16.31, 8.46], [12.82, 1.69, 11.9, 13.71], [18.37, 2.2, 7.92, 15.09], [27.77, 2.93, 3.07, 21.07], [41.25, 3.33, 0.74, 25.33], [63.06, 3.36, 0.71, 20.89], [94.01, 3.04, 0.62, 20.08], [140.12, 2.63, 0.74, 18.54], [208.23, 2.19, 0.04, 16.19], [313.4, 2.56, 0.13, 12.81]], "highest_potential_energy": {"eV": 25.64, "as_percent_of_the_kick": 72, "fs": 43.4, "the_struck_atom's_distance_from_its_site_Å": 3.36}, "most_kinetic_energy_of_another_atom": {"element": "Si", "eV": 10.49, "fs": 7.3}, "closest_approaches_Å": {"O–O": 1.61, "O–Si": 1.12, "Si–Si": 2.38}, "error_of_the_PAW_files_for_two_free_atoms_that_close_as_percent_of_the_kick": {"O–Si": -0.9}}, "what_it_leaves_in_r²SCAN": {"kick_eV": 35.7, "the_struck_atom_ends": "on another site of its own element, 2.6 Å from its start", "empty_sites": [], "atoms_out_of_place": 5, "those_atoms": [{"atom": "another O (number 4)", "moved_Å": 2.51, "nearest_site": "O", "from_that_site_Å": 1.28, "neighbours_Å": [["Si", 1.58], ["Si", 1.77]]}, {"atom": "another O (number 149)", "moved_Å": 1.09, "nearest_site": "O", "from_that_site_Å": 1.09, "neighbours_Å": [["Si", 1.59], ["Si", 1.67]], "note": "It keeps the neighbours that it started with."}, {"atom": "another Si (number 127)", "moved_Å": 1.08, "nearest_site": "Si", "from_that_site_Å": 1.08, "neighbours_Å": [["O", 1.58], ["O", 1.63], ["O", 1.63], ["O", 1.64]], "note": "It keeps the neighbours that it started with."}, {"atom": "another Si (number 9)", "moved_Å": 1.02, "nearest_site": "Si", "from_that_site_Å": 1.02, "neighbours_Å": [["O", 1.56], ["O", 1.58], ["O", 1.63], ["O", 1.84], ["Si", 2.48]]}, {"atom": "another O (number 151)", "moved_Å": 0.8, "nearest_site": "O", "from_that_site_Å": 0.8, "neighbours_Å": [["Si", 1.59], ["Si", 1.62]], "note": "It keeps the neighbours that it started with."}], "atoms_that_took_a_like_atom's_site": 1, "stored_energy_eV": 5.16, "stored_as_percent_of_the_kick": 14}, "what_the_weakest_kick_that_empties_a_site_leaves_in_r²SCAN": {"kick_eV": 39.1, "the_struck_atom_ends": "between sites, 3.8 Å from its start", "empty_sites": [{"element": "O", "from_the_struck_atom's_site_Å": 0.0}], "atoms_out_of_place": 4, "those_atoms": [{"atom": "the struck O (number 3)", "moved_Å": 3.78, "nearest_site": "O", "from_that_site_Å": 0.88, "from_the_nearest_empty_site_or_its_periodic_image_Å": 3.78, "neighbours_Å": [["Si", 1.57], ["Si", 1.76]]}, {"atom": "another O (number 8)", "moved_Å": 1.58, "nearest_site": "O", "from_that_site_Å": 1.58, "from_the_nearest_empty_site_or_its_periodic_image_Å": 6.14, "neighbours_Å": [["Si", 1.67], ["Si", 1.75]]}, {"atom": "another Si (number 127)", "moved_Å": 1.39, "nearest_site": "Si", "from_that_site_Å": 1.39, "from_the_nearest_empty_site_or_its_periodic_image_Å": 3.0, "neighbours_Å": [["O", 1.56], ["O", 1.58], ["O", 1.6], ["O", 1.82]]}, {"atom": "another Si (number 9)", "moved_Å": 1.02, "nearest_site": "Si", "from_that_site_Å": 1.02, "from_the_nearest_empty_site_or_its_periodic_image_Å": 2.59, "neighbours_Å": [["O", 1.56], ["O", 1.58], ["O", 1.63], ["O", 1.86], ["Si", 2.48]]}], "atoms_that_took_a_like_atom's_site": 0, "stored_energy_eV": 8.88, "stored_as_percent_of_the_kick": 23}, "energies_by_method": {"about": "Single points in VASP, without spin, on the r²SCAN structures from the kick of 35.7 eV, each less the perfect cell's energy in the same method. They show how far the methods agree on the energies behind the threshold, and aren't thresholds themselves.", "potential_energy_of_its_highest_frame": {"r²SCAN": {"eV": 25.64}, "PBEsol": {"eV": 23.12, "percent_over_r²SCAN": -9.9}, "RPBE": {"eV": 23.4, "percent_over_r²SCAN": -8.8}, "HSE06": {"eV": 26.66, "percent_over_r²SCAN": 4.0}, "with_other_settings": {"r²SCAN on four k-points": {"eV": 25.64, "percent_over_r²SCAN": 0.0}}, "the_methods_agree_on_its_sign": true}, "energy_stored_in_the_relaxed_damage": {"r²SCAN": {"eV": 5.16}, "PBEsol": {"eV": 5.12, "percent_over_r²SCAN": -0.8}, "RPBE": {"eV": 5.59, "percent_over_r²SCAN": 8.3}, "HSE06": {"eV": 5.62, "percent_over_r²SCAN": 8.9}, "with_other_settings": {"r²SCAN on four k-points": {"eV": 5.16, "percent_over_r²SCAN": 0.0}}, "the_methods_agree_on_its_sign": true}, "spin": "In r²SCAN, a start from parallel moments on the atoms around the damage finds no lower state with spin."}, "projectiles_from_r²SCAN's_threshold_for_any_damage": {"about": "The least energy with which each could hand a free atom of this element 34.2 eV, in one head-on collision. These aren't a real ion's thresholds: it loses energy on its way in and pushes on several atoms at once, but in a compound can hand on more by way of another element's atom.", "ions_eV": {"H": 153.0, "He": 53.4, "B": 35.5, "F": 34.5, "Ar": 41.9, "As": 59.0, "Xe": 88.3}, "electron_keV": 207.0}, "structures": {"about": "Lengths are in Å, positions are Cartesian, and atoms are counted from 0.", "primitive_cell": {"symbols": ["Si", "Si", "Si", "O", "O", "O", "O", "O", "O"], "cell": [[4.9076, 0.0, 0.0], [-2.4538, 4.2501, 0.0], [0.0, 0.0, 5.4025]], "positions": [[2.2936, 0.0, 3.6016], [3.7608, 1.9863, 1.8008], [1.307, 2.2638, 0.0], [-1.0976, 3.095, 2.9776], [0.3223, 1.752, 1.1768], [0.7753, 3.6532, 4.7784], [3.2291, 0.5969, 2.4248], [1.3562, 1.1551, 4.2256], [2.7761, 2.4981, 0.624]]}, "struck_atom_of_the_primitive_cell": 3, "supercell_in_primitive_vectors": [[-1, -3, 1], [3, 1, -1], [0, 2, 2]], "struck_atom_of_the_supercell": {"number": 3, "starts_at": [3.805, -5.407, 8.384]}, "supercell_after_the_kick_of_35.7_eV": {"symbols": ["Si", "Si", "Si", "O", "O", "O", "O", "O", "O", "Si", "Si", "Si", "O", "O", "O", "O", "O", "O", "Si", "Si", "Si", "O", "O", "O", "O", "O", "O", "Si", "Si", "Si", "O", "O", "O", "O", "O", "O", "Si", "Si", "Si", "O", "O", "O", "O", "O", "O", "Si", "Si", "Si", "O", "O", "O", "O", "O", "O", "Si", "Si", "Si", "O", "O", "O", "O", "O", "O", "Si", "Si", "Si", "O", "O", "O", "O", "O", "O", "Si", "Si", "Si", "O", "O", "O", "O", "O", "O", "Si", "Si", "Si", "O", "O", "O", "O", "O", "O", "Si", "Si", "Si", "O", "O", "O", "O", "O", "O", "Si", "Si", "Si", "O", "O", "O", "O", "O", "O", "Si", "Si", "Si", "O", "O", "O", "O", "O", "O", "Si", "Si", "Si", "O", "O", "O", "O", "O", "O", "Si", "Si", "Si", "O", "O", "O", "O", "O", "O", "Si", "Si", "Si", "O", "O", "O", "O", "O", "O", "Si", "Si", "Si", "O", "O", "O", "O", "O", "O", "Si", "Si", "Si", "O", "O", "O", "O", "O", "O", "Si", "Si", "Si", "O", "O", "O", "O", "O", "O", "Si", "Si", "Si", "O", "O", "O", "O", "O", "O"], "cell": [[2.4538, -12.7503, 5.4025], [12.269, 4.2501, -5.4025], [-4.9076, 8.5002, 10.8049]], "positions": [[7.15, -8.53, 8.95], [8.67, -6.47, 7.25], [6.27, -6.11, 5.46], [5.27, -6.64, 6.62], [3.7, -7.91, 4.96], [5.6, -4.94, 10.36], [8.07, -7.87, 7.8], [6.25, -7.39, 9.67], [7.71, -5.8, 6.14], [5.12, -3.61, 9.71], [6.25, -2.08, 7.31], [3.72, -2.0, 5.4], [1.35, -1.15, 8.3], [2.63, -2.53, 6.46], [3.2, -0.68, 10.15], [5.85, -3.29, 8.34], [3.52, -3.3, 9.68], [5.14, -1.87, 6.17], [4.71, -4.28, 14.42], [6.21, -2.43, 12.47], [3.47, -2.1, 10.79], [1.28, -0.99, 13.83], [2.73, -2.42, 12.15], [3.27, -0.58, 15.53], [5.69, -3.74, 13.22], [3.78, -3.08, 14.95], [5.19, -2.34, 11.04], [2.35, 0.02, 3.62], [3.69, 1.97, 1.71], [1.19, 1.89, -0.02], [-1.06, 3.07, 3.09], [0.29, 1.65, 1.31], [0.9, 3.73, 4.72], [3.27, 0.56, 2.4], [1.45, 1.21, 4.21], [2.67, 2.36, 0.51], [2.25, -0.01, 8.97], [3.78, 2.04, 7.26], [1.36, 2.33, 5.38], [-1.15, 3.01, 8.32], [0.32, 1.8, 6.5], [0.83, 3.58, 10.07], [3.24, 0.64, 7.88], [1.29, 1.06, 9.67], [2.8, 2.55, 6.09], [2.32, 0.1, 14.41], [3.76, 2.01, 12.58], [1.33, 2.23, 10.79], [-1.1, 3.11, 13.81], [0.4, 1.82, 12.05], [0.77, 3.76, 15.65], [3.25, 0.6, 13.17], [1.53, 1.33, 15.06], [2.84, 2.45, 11.32], [-0.22, 4.15, 8.98], [1.26, 6.19, 7.21], [-1.08, 6.51, 5.27], [-3.29, 7.11, 8.29], [-2.11, 5.81, 6.31], [-1.32, 7.78, 9.99], [0.63, 4.84, 7.79], [-1.16, 5.21, 9.73], [0.32, 6.8, 6.04], [-0.14, 4.26, 14.42], [1.37, 6.15, 12.62], [-1.06, 6.42, 10.8], [-3.53, 7.36, 13.86], [-2.13, 6.13, 11.98], [-1.62, 7.95, 15.62], [0.84, 4.75, 13.23], [-1.07, 5.47, 14.96], [0.41, 6.6, 11.41], [9.58, -4.26, 3.59], [11.07, -2.21, 1.85], [8.68, -1.95, 0.02], [6.29, -1.24, 2.99], [7.76, -2.56, 1.2], [8.16, -0.63, 4.79], [10.49, -3.6, 2.42], [8.65, -3.16, 4.3], [10.12, -1.62, 0.67], [9.78, -4.26, 9.0], [11.22, -2.42, 7.08], [8.66, -2.01, 5.44], [6.31, -0.79, 8.25], [7.66, -2.45, 6.64], [8.09, -0.59, 10.2], [10.68, -3.8, 7.72], [8.89, -3.02, 9.54], [10.15, -1.82, 6.03], [7.18, -0.05, 3.63], [8.62, 1.97, 1.79], [6.19, 2.26, -0.06], [3.73, 3.12, 2.86], [5.18, 1.77, 1.1], [5.65, 3.57, 4.68], [8.06, 0.61, 2.46], [6.19, 1.04, 4.3], [7.66, 2.45, 0.57], [7.3, 0.23, 9.04], [8.69, 2.3, 7.25], [6.21, 2.23, 5.4], [3.82, 3.13, 8.46], [5.25, 1.81, 6.64], [5.67, 3.79, 10.28], [8.31, 0.9, 8.0], [6.31, 1.3, 9.72], [7.7, 2.48, 5.96], [7.01, -0.06, 14.28], [8.65, 2.01, 12.68], [6.26, 2.41, 10.89], [3.7, 3.13, 13.74], [5.28, 1.83, 12.05], [5.65, 3.58, 15.5], [8.0, 0.62, 13.21], [6.08, 1.04, 14.99], [7.72, 2.66, 11.53], [4.78, 4.3, 9.03], [6.28, 6.18, 7.2], [3.75, 6.39, 5.5], [1.35, 7.29, 8.4], [2.73, 5.86, 6.63], [3.16, 7.94, 10.24], [5.73, 4.79, 7.82], [3.86, 5.51, 9.59], [5.2, 6.72, 6.11], [14.71, -4.25, 3.49], [16.02, -2.93, 0.96], [13.56, -1.94, 0.1], [11.1, -1.15, 3.07], [12.52, -2.45, 1.24], [13.07, -0.57, 4.76], [15.63, -3.86, 2.23], [13.87, -2.96, 4.01], [14.97, -1.68, 0.87], [12.06, 0.03, 3.64], [13.46, 2.0, 1.72], [11.01, 2.2, -0.06], [8.7, 3.11, 2.93], [10.07, 1.67, 1.15], [10.66, 3.7, 4.66], [12.91, 0.64, 2.4], [11.14, 1.16, 4.32], [12.44, 2.57, 0.59], [12.21, -0.19, 9.04], [13.46, 2.12, 7.3], [11.13, 2.36, 5.42], [8.61, 3.58, 8.19], [10.17, 1.99, 6.64], [10.22, 2.75, 9.71], [12.85, 0.78, 7.92], [11.15, 0.47, 10.03], [12.64, 2.59, 5.99], [9.68, 4.26, 3.51], [11.1, 6.2, 1.69], [8.6, 6.44, -0.06], [6.34, 7.31, 3.1], [7.66, 5.99, 1.17], [8.26, 7.95, 4.8], [10.59, 4.78, 2.27], [8.78, 5.45, 4.13], [10.1, 6.67, 0.51], [9.85, 4.3, 9.2], [11.18, 6.21, 7.26], [8.75, 6.51, 5.37], [6.39, 7.28, 8.38], [7.69, 5.98, 6.47], [8.16, 7.97, 10.27], [10.73, 4.81, 7.88], [8.74, 5.43, 9.76], [10.21, 6.68, 6.03], [7.26, 8.47, 9.02], [8.69, 10.52, 7.26], [6.26, 10.78, 5.35], [3.64, 11.61, 8.02], [5.19, 10.11, 6.4], [5.44, 11.99, 10.03], [8.21, 9.1, 7.87], [6.23, 9.59, 9.58], [7.63, 11.01, 6.14]]}}, "run_times": ["r²SCAN relaxation of the crystal's own cell in VASP (9 atoms): 445 s on 16 vCPUs (AMD EPYC).", "r²SCAN relaxation in VASP (180 atoms): 1,150 s on 32 vCPUs (AMD EPYC).", "a leg of a r²SCAN trajectory in VASP, 34 runs (180 atoms): 633 to 5,348 s each on 32 vCPUs (AMD EPYC, Intel Xeon).", "r²SCAN relaxation after a trajectory, in VASP, 5 runs (180 atoms): 1,263 to 2,154 s each on 32 vCPUs (AMD EPYC, Intel Xeon).", "single points in VASP (r²SCAN, PBEsol, RPBE), 3 runs (180 atoms): 232 to 719 s each on 32 vCPUs (AMD EPYC).", "single point in VASP (r²SCAN), 4 runs (180 atoms): 409 to 1,790 s each on 32 vCPUs (AMD EPYC, Intel Xeon).", "single points in VASP (r²SCAN, HSE06), 3 runs (180 atoms): 1,409 to 2,375 s each on 32 vCPUs (AMD EPYC).", "r²SCAN single point in VASP, with Bader's charges by critic2 (180 atoms): 228 s on 32 vCPUs (Intel Xeon)."]}